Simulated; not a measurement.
{"formula": "Pt3IrS8", "space_group": "R-3m", "property": "optical response and colour of a metal", "method": {"name": "r²SCAN+rVV10", "program": "dft", "known_error": "In our tests on 21 metals, its reflectance near 633 nm missed the measured one by 4 percentage points in the median, but by 19 to 28 in copper, TiN and AuAl₂, and in an earlier test by 38 in VN."}, "notes": ["The spectrum is that of independent particles, without local fields or spin–orbit coupling. The free electrons' damping isn't calculated, but taken as 0.1 eV. The transitions between bands are smeared by 0.1 eV, and their lifetimes, which would smooth peaks and dips, are left out.", "A reflectance is a flat surface's at normal incidence, and the colour is that of its mirror reflection in daylight. They and ε are means over polarisations. The film is free-standing and has that mean ε, and the sunlight is AM1.5G. The sphere is far smaller than the wavelength, and a value for a range is a mean over photon energy.", "Local fields would change ε most for light polarised perpendicular to its layers.", "The lowest plasmon is taken as the first energy at which ε₁ rises through zero with an ε₂ under 2, or under 5 if that zero is sharp. The strongest peak of energy loss can lie far higher. Over 8 eV ε₁ often grazes zero, so the plasmon can be many eV wide, and another zero could have counted. Its energy hasn't been tested against measurement."], "values": {"unscreened_plasma_energy_of_free_electrons_eV": 1.87, "least_unscreened_plasma_energy_over_polarisations_eV": 1.47, "polarisation_of_plasmon_and_onset": "across c", "lowest_plasmon_eV": 21.85, "interband_onset_eV": null, "reflectance_percent": {"450 nm": 41, "550 nm": 37, "633 nm": 35, "650 nm": 34}, "permittivity_at_633_nm": {"ε1": 14, "ε2": 6.5}, "interband_ε2": {"0.5 eV": 21, "0.75 eV": 9.9, "1 eV": 4.3, "1.25 eV": 4.4, "1.5 eV": 5.8, "2 eV": 7.2, "3 eV": 13, "5 eV": 4.6}, "colour_CIELAB": {"L*": 68, "a*": -1, "b*": -4, "C*": 4}, "sunlight_absorbed_by_an_opaque_piece_percent": 64, "daylight_through_a_10_nm_film_percent": 35, "width_of_hyperbolic_range_eV": 0.0, "absorption_of_a_small_sphere_in_water_um2_per_um3": {"400 to 700 nm": 8.8, "700 to 1350 nm": 3.9}, "mean_interband_ε2_from_800_to_2500_nm": 7.7}, "structure": {"cell": {"a": 7.054, "c": 16.058}, "sites": [["Pt", "9d", 0.5, 0, 0.5], ["Ir", "3b", 0, 0, 0.5], ["S", "6c", 0, 0, 0.2433], ["S", "18h", 0.1652, 0.8348, 0.577]], "relaxed_in": "r²SCAN+rVV10", "starting_structure": "a calculated one from the Alexandria database"}, "ground_state": {"method": "r²SCAN+rVV10", "program": "dft", "energy_above_hull_meV_per_atom": 63, "magnetic_order": "none"}, "notes_on_the_results": {"notes": ["The free electrons' plasma energy is 1.87 eV (2.0 across c and 1.5 along c). The plasmon is given for light polarised across c, where the crystal conducts best. That polarisation's ε₁ first rises through zero at 0.32 eV, but with an ε₂ of 42 that is too damped to count as a plasmon. The lowest zero that is sharp, or has little loss, is the plasmon at 21.85 eV.", "Up to 8 eV, the mean ε₂ of the transitions between bands has a local peak of 14 at 2.7 eV. For light polarised across c, the ε₂ of the transitions between bands is already over 1 at 0.3 eV, the lowest energy that is looked at, so no onset is given. A clear window, in which it stays under 1 just above the plasmon, is looked for only where the plasmon lies under 5 eV.", "At 633 nm, by axis, ε is 18 + 7.5i across c and 5.8 + 4.7i along c. Depending on the polarisation, it reflects 41% across c and 24% along c, a contrast of 16 points by the unrounded values.", "Between 0.5 and 5 eV, a small sphere of it in water absorbs with its most prominent peak at 4.98 eV, where its cross-section for each volume is 64 μm² per μm³ and ε is −1.4 + 5.6i for the polarisation that absorbs most. The sphere's plasmon needs ε₁ near −3.5 and a small ε₂.", "From 4.25 eV to 5.22 eV, ε₁ is negative for one polarisation and positive for another, and that is the widest of several such stretches. But to count as hyperbolic it has to be larger in size than ε₂ in both, and no such range is 0.05 eV wide. Within that stretch it comes nearest at 4.72 eV, where ε is −2.9 + 7.6i across c and 2.5 + 3.7i along c.", "The remaining notes are on the crystal's structure and ground state.", "The ground state's Fermi level lies about 0.3 eV below a gap of about 0.7 eV, with 1 hole between them for every 12 atoms."]}, "run_times": {"this_property": ["r²SCAN+rVV10 single point with independent-particle optics (12 atoms, 7×7×7 k-mesh, 147 bands, k·p interpolation between the k-points): 36 s on 16 vCPUs (Intel Xeon)."]}}